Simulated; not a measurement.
{"formula": "ZrNiRhZn", "space_group": "F-43m", "property": "optical response and colour of a metal", "method": {"name": "r²SCAN", "program": "dft", "known_error": "In our tests on 21 metals, its reflectance near 633 nm missed the measured one by 4 percentage points in the median, but by 19 to 28 in copper, TiN and AuAl₂, and in an earlier test by 38 in VN."}, "notes": ["The spectrum is that of independent particles, without local fields or spin–orbit coupling. The free electrons' damping isn't calculated, but taken as 0.1 eV. The transitions between bands are smeared by 0.1 eV, and their lifetimes, which would smooth peaks and dips, are left out.", "A reflectance is a flat surface's at normal incidence, and the colour is that of its mirror reflection in daylight. They and ε are means over polarisations. The film is free-standing and has that mean ε, and the sunlight is AM1.5G. The sphere is far smaller than the wavelength, and a value for a range is a mean over photon energy. The dip is the lowest clear local minimum from 390 to 750 nm, and its place is only rough.", "The lowest plasmon is taken as the first energy at which ε₁ rises through zero with an ε₂ under 2, or under 5 if that zero is sharp. The strongest peak of energy loss can lie far higher. Over 8 eV ε₁ often grazes zero, so the plasmon can be many eV wide, and another zero could have counted. Its energy hasn't been tested against measurement."], "values": {"unscreened_plasma_energy_of_free_electrons_eV": 4.99, "lowest_plasmon_eV": 8.76, "interband_onset_eV": null, "reflectance_percent": {"450 nm": 49, "550 nm": 49, "633 nm": 38, "650 nm": 37}, "permittivity_at_633_nm": {"ε1": 7.8, "ε2": 11}, "dip_in_reflectance": {"wavelength_nm": 660, "reflectance_percent": 37}, "interband_ε2": {"0.5 eV": 55, "0.75 eV": 33, "1 eV": 28, "1.25 eV": 17, "1.5 eV": 13, "2 eV": 12, "3 eV": 17, "5 eV": 9.8}, "colour_CIELAB": {"L*": 74, "a*": -5, "b*": -3, "C*": 6}, "sunlight_absorbed_by_an_opaque_piece_percent": 44, "daylight_through_a_10_nm_film_percent": 26, "absorption_of_a_small_sphere_in_water_um2_per_um3": {"400 to 700 nm": 12, "700 to 1350 nm": 8.4}, "mean_interband_ε2_from_800_to_2500_nm": 26}, "structure": {"cell": {"a": 6.177}, "sites": [["Zr", "4a", 0, 0, 0], ["Ni", "4c", 0.25, 0.25, 0.25], ["Rh", "4d", 0.75, 0.75, 0.75], ["Zn", "4b", 0.5, 0.5, 0.5]], "relaxed_in": "r²SCAN", "starting_structure": "a calculated one from the Open Quantum Materials Database"}, "ground_state": {"method": "r²SCAN", "program": "dft", "energy_above_hull_meV_per_atom": 79, "magnetic_order": "none"}, "notes_on_the_results": {"notes": ["The mean ε₁ first rises through zero at 1.70 eV, but with an ε₂ of 10 that is too damped to count as a plasmon. The lowest zero that is sharp, or has little loss, is the plasmon at 8.76 eV.", "Up to 8 eV, the mean ε₂ of the transitions between bands has a local peak of 19 at 2.8 eV. It is already over 1 at 0.3 eV, the lowest energy that is looked at, so no onset is given. A clear window, in which it stays under 1 just above the plasmon, is looked for only where the plasmon lies under 5 eV.", "Between 0.5 and 5 eV, a small sphere of it in water absorbs with its most prominent peak at 1.68 eV, where its cross-section for each volume is 16 μm² per μm³ and ε is −0.76 + 10i. By 5 eV that cross-section has risen further, to 54. The sphere's plasmon needs ε₁ near −3.5 and a small ε₂."]}, "run_times": {"this_property": ["r²SCAN single point with independent-particle optics (4 atoms, 1,024 k-points, 64 bands, k·p interpolation between the k-points): 47 s on 4 vCPUs (Intel Xeon)."]}}